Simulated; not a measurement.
{"property": "capture of carriers at a defect's level", "host": "α-Al₂O₃", "formula": "Al2O3", "space_group": "R-3c", "defect": "C on a site of Al next to an interstitial O", "symbol": "C_Al–O_i", "level": "(+2/+1)", "series": ["Capture at the levels of C_Al–O_i in α-Al₂O₃", "Capture at the (+2/+1) level of C_Al in α-Al₂O₃, alone and with a neighbouring defect", "Capture at the (+2/+1) level of O_i in α-Al₂O₃, alone and with a neighbouring defect"], "method": "Every value is calculated by DFT, and not measured, in our plane-wave PAW DFT code. Each is under its method's name: the screened hybrid HSE06; DD-r²SCAN, which is r²SCAN with a share of 1/ε∞ = 0.322 of unscreened exact exchange; the middle-range hybrid HISS; or plain r²SCAN, whose gap is too narrow. The cell has 190 sites, on r²SCAN's lattice, with one mean-value k-point and smooth cutoffs centred on 510 eV (HSE06 and HISS) and 540 eV (DD-r²SCAN and r²SCAN). Each charge's start came from a search of many sites, shapes and spins in r²SCAN and HSE06, on an earlier build. HSE06 relaxed those starts. To find two states that a downhill path joins, one charge's structure is then given the other charge and relaxed. Each method relaxed both states at those spins, and followed each along the line through the minima, with closed shells kept unpolarised. Lower electronic states were searched for at both minima's structures, and not at the other points. The points take a looser SCF tolerance than the default, which moved a test's energy by under 0.2 meV. Where the carrier leaves its orbital on the defect, the difference of the two curves is extended as a straight line. Levels have Kumagai and Oba's correction (Phys. Rev. B 89, 195205), and count from that method's own band edges. The ions beyond the cell are added, as a second vibration that a point charge displaces, to the relaxation energies, Huang–Rhys factors, light, barriers and cross-sections. Cross-sections follow Alkauskas, Yan and Van de Walle (Phys. Rev. B 90, 075202), on each method's anharmonic curves. All take HSE06's electron–phonon coupling with the bands within 26 meV of the edge, uncorrected for the cell's charge, and a point charge's Sommerfeld factor at HSE06's harmonic mean mass. That analysis is by our own code. There is no spin–orbit coupling, dispersion term, vibrational entropy or narrowing of the gap by vibrations.", "lab_check": {"result": "This kind missed most of the marks that were set before it was compared with measurements. Only its levels passed. The figures are HSE06's, mostly for Si, Ge and GaN, and no gate oxide or silicon nitride was checked.", "levels": "Passed in HSE06 and DD-r²SCAN, and missed in the other two. 55 of 57 were found, and missed by 0.13 eV on average (10% of the gap), and by up to 0.67. DD-r²SCAN's missed by 0.13, HISS's by 0.18 and r²SCAN's by 0.28. Differences within a host missed by 0.14 eV, which is 90% of their mean size, though those over 0.2 eV had the right sign in 93% of pairs. The only three in oxides (Ga₂O₃ and ZnO) were all about 0.4 eV too shallow (34 to 71% of their depth). HSE06's gaps of GaN and AlN are 8% too narrow, and the other hybrids' 5 to 16% too wide. Oxides' gaps may be further off.", "relaxation_energies": "Missed. 20 were too large by 0.17 eV on average (53% of the measured mean), as an offset and not a factor, and the other hybrids' were larger still. In GaN about 0.07 eV of that comes from how the measured ones are defined. Changes within a host were good to 28%, and those over 0.1 eV had the right sign in 96% of pairs. Ten phonon energies were 37% too low, largely as they leave out the ions beyond the cell.", "light": "Missed. All 16 energies were too low, by 0.45 eV on average (17%; DD-r²SCAN's missed by 12% and HISS's by 11%) and by up to 1.3 in ZnO, though changes over 0.2 eV within a host all had the right sign. Ten widths in GaN were within 11% on average, but their order was unreliable.", "cross_sections": "Missed badly. 30 of 44 got a value. The 16 that release under three times their relaxation energy were off by a median factor of 10, and by up to 10⁵. The other 14 were off by a median factor of about 6,000, and by up to 10¹⁰ or more, nearly all too low, as were all 7 at attractive centres.", "barriers": "Missed. The cross-sections' own had a value for only 11, which missed by 0.02 eV on average, or as much as their size. Of the 16 classical barriers on the curves, 8 were under 0.1 eV, and the rest were 0.12 to 2.3 eV. So a high barrier or a small cross-section here doesn't show that the real capture is slow."}, "known_error": "A random sample, of 69 levels of 25 defects, was repeated in HSE06 in a cell about twice as large, at one k-point. In gaps over 2 eV the levels moved by 0.3% of the gap on average, the relaxation energies by 1.5% of their mean and the barriers by 5% of theirs. In narrower gaps those were 1.3%, 7% and 27%, the last mostly in a few cases. Cross-sections typically moved under twofold, but at worst by over 10⁵ (in Ge). By the later, fuller set of those repeats, about one in nine distances between the minima, and one in seven Huang–Rhys factors, moved by 10% or more. Searching 26 crossings in all coordinates changed their barriers by about 20% of their mean, and lowered 5 by over 0.1 eV. In a small cell, VASP's HSE06 repeated 172 sums of the two relaxation energies to 0.3% of their mean in the wider gaps, and to 0.5% in the narrower. In one more it ended in another electronic state, and was 55% higher. A barrier that rests on an extended curve is rough. Searching 61 defects again, with three times the random moves, found a lower state at 7 of their 183 stable charges (4%).", "definitions": "Q is the mass-weighted distance along the straight line from the higher charge's minimum (x = 0) to the lower's (x = 1). A charge's relaxation energy is its energy at the other's structure above its own minimum. Its phonon energy is from the cell's curvature along Q about that minimum, and its Huang–Rhys factor counts the phonons in its relaxation. A barrier on the curves is the least classical energy at which the two states meet, with the carrier at its band's edge. Tunnelling or a crossing off the line can make a real activation energy far lower, and a repulsive centre's field adds to it. Marcus's is (released − λ)²/4λ, for the mean relaxation energy λ, where the two are within twofold. A capture is inverted if it releases more than the final charge's relaxation energy. Light's energies are vertical ones, between the level and that band's edge. They're given where they lie in the gap and both charges keep the carrier on the defect, and don't show that it glows. A width is at half height, for a Gaussian. It takes one vibration along the line for all those in the cell, and so is narrower than they would give wherever soft and stiff ones both take part. A cross-section is for direct capture by many phonons alone, into one final structure, and is the coefficient over √(3kT/m), with the density-of-states mass. It leaves out capture through excited or hydrogen-like states, other vibrations, Auger capture and light, so a real one can be far larger. The carrier is taken to be in its band, though many oxides trap holes by themselves. A host's atom between the sites, with an empty site beside it, has sometimes just swung aside by about 1 Å, with its bonds whole. A small v is a vacancy.", "band_gap_eV": {"HSE06": 8.11, "DD-r²SCAN": 10.15, "HISS": 9.45, "r²SCAN": 7.15}, "level_above_valence_band_eV": {"HSE06": 1.58, "DD-r²SCAN": 2.68, "HISS": 2.14, "r²SCAN": 0.87}, "distance_between_the_minima_u½Å": {"HSE06": 1.43, "DD-r²SCAN": 1.48, "HISS": 1.49, "r²SCAN": 1.39}, "longest_move_of_an_atom_Å": {"HSE06": 0.12, "DD-r²SCAN": 0.13, "HISS": 0.13, "r²SCAN": 0.13}, "part_of_each_relaxation_energy_from_ions_beyond_the_cell_eV": 0.39, "states": [{"charge": 2, "net_spin_μB": 1, "structure_in_HSE06": "One O lies 0.77 Å from a 6-fold site of Al, with 1 O at 1.40 Å and 1 C at 1.41 Å. One C lies 0.84 Å from a 6-fold site of Al, with 4 O at 1.37 to 1.41 Å. Those two atoms are 1.41 Å apart. Of the host's other atoms, these have drawn apart: Al–O from 1.86 to 2.44 Å.", "relaxation_energy_eV": {"HSE06": 1.37, "DD-r²SCAN": 1.57, "HISS": 1.58, "r²SCAN": 1.1}, "phonon_energy_meV": {"HSE06": 64, "DD-r²SCAN": 67, "HISS": 66, "r²SCAN": 59}, "Huang_Rhys_factor": {"HSE06": 19.0, "DD-r²SCAN": 21.0, "HISS": 21.0, "r²SCAN": 15.0}}, {"charge": 1, "net_spin_μB": 0, "structure_in_HSE06": "One O lies 0.79 Å from a 6-fold site of Al, with 1 C at 1.39 Å and 1 O at 1.41 Å. One C lies 0.82 Å from a 6-fold site of Al, with 4 O at 1.37 to 1.40 Å. Those two atoms are 1.39 Å apart. Of the host's other atoms, these have drawn apart: Al–O from 1.86 to 2.46 Å.", "relaxation_energy_eV": {"HSE06": 1.49, "DD-r²SCAN": 1.63, "HISS": 1.65, "r²SCAN": 1.36}, "phonon_energy_meV": {"HSE06": 69, "DD-r²SCAN": 71, "HISS": 71, "r²SCAN": 67}, "Huang_Rhys_factor": {"HSE06": 20.0, "DD-r²SCAN": 21.0, "HISS": 21.0, "r²SCAN": 18.0}}], "electron_capture": {"reaction": "C_Al–O_i(+2) + e⁻ → C_Al–O_i(+1)", "centre": "attractive", "energy_released_eV": {"HSE06": 6.53, "DD-r²SCAN": 7.47, "HISS": 7.31, "r²SCAN": 6.28}, "barrier_on_the_curves_eV": {"HSE06": "over 2.5", "DD-r²SCAN": "over 2.5", "HISS": "over 2.5", "r²SCAN": "over 2.5"}, "Marcus's_barrier_eV": {"HSE06": "over 2.5", "DD-r²SCAN": "over 2.5", "HISS": "over 2.5", "r²SCAN": "over 2.5"}, "emitted_light_eV": {"HSE06": 5.04, "DD-r²SCAN": 5.84, "HISS": 5.66, "r²SCAN": 4.92}, "its_width_at_0_K_eV": {"HSE06": 0.8, "DD-r²SCAN": 0.83, "HISS": 0.84, "r²SCAN": 0.77}, "absorbed_light_that_frees_the_carrier_eV": {"HSE06": 7.9, "DD-r²SCAN": 9.05, "HISS": 8.89}, "doubts_on_the_cross_section": "In HSE06 the capture releases over three times its relaxation energy, where one vibration gives far too little, and other routes usually take over. An attractive centre often captures much faster through its hydrogen-like states.", "direct_multiphonon_cross_section_at_300_K_cm²": {"HSE06": "under 1e-24", "DD-r²SCAN": "under 1e-24", "HISS": "under 1e-24", "r²SCAN": "under 1e-24"}, "in_HSE06": {"coupling_eV_per_u½Å": 0.0076, "coupling_taken_at": "C_Al–O_i(+1)", "Sommerfeld_factor_at_300_K": 20.0}}, "hole_capture": {"reaction": "C_Al–O_i(+1) + h⁺ → C_Al–O_i(+2)", "centre": "repulsive", "energy_released_eV": {"HSE06": 1.58, "DD-r²SCAN": 2.68, "HISS": 2.14, "r²SCAN": 0.87}, "barrier_rests_on_an_extended_curve_in": "HSE06", "barrier_on_the_curves_eV": {"HSE06": 0.01, "HISS": 0.06, "r²SCAN": 0.02}, "Marcus's_barrier_eV": {"HSE06": 0.0, "DD-r²SCAN": 0.18, "HISS": 0.04, "r²SCAN": 0.03}, "emitted_light_eV": {"HSE06": 0.21, "DD-r²SCAN": 1.1, "HISS": 0.56}, "its_width_at_0_K_eV": {"DD-r²SCAN": 0.81}, "absorbed_light_that_frees_the_carrier_eV": {"HSE06": 3.08, "DD-r²SCAN": 4.3, "HISS": 3.78, "r²SCAN": 2.24}, "direct_multiphonon_cross_section_at_300_K_cm²": {"HSE06": 6.3e-19, "DD-r²SCAN": 1.7e-20, "HISS": 2.7e-19, "r²SCAN": 5.5e-19}, "its_range_among_the_hybrids_in_decades": 1.6, "in_HSE06": {"coupling_eV_per_u½Å": 0.011, "coupling_taken_at": "C_Al–O_i(+2)", "Sommerfeld_factor_at_300_K": 0.0013, "coefficient_at_300_K_cm³_per_s": 5e-12, "cross_section_cm²": {"150 K": 8.6e-20, "450 K": 1.5e-18}, "its_activation_energy_near_300_K_eV": 0.06}}, "agreement_between_methods": {"the_level_lies": {"in the gap's lower half": "HSE06, DD-r²SCAN, HISS and r²SCAN"}, "the_lower_barrier_on_the_curves_is": {"the hole's": "HSE06, DD-r²SCAN, HISS and r²SCAN"}, "the_electron's_capture_is": {"inverted": "HSE06, DD-r²SCAN, HISS and r²SCAN"}, "the_hole's_capture_is": {"inverted": "HSE06, DD-r²SCAN and HISS", "not inverted": "r²SCAN"}, "range_of_λ_among_the_hybrids_as_percent_of_its_mean": 12}, "atoms_in_HSE06": {"orbital_that_takes_the_carrier": "By Löwdin's projections at x = 0.5 and one k-point, which can make like atoms differ, it has 67% on O6 (mostly p), 9% on O7 (mostly p) and 9% on O1 (mostly p), and 2% on the half of the atoms that is furthest from the defect.", "bonds_and_near_distances_that_change_most_Å_from_+2_to_+1": ["Al4–O6 1.860 → 1.731", "Al2–O6 1.932 → 1.829", "Al3–O6 1.923 → 1.831", "O8–Al2 1.846 → 1.935", "O9–Al4 1.889 → 1.966", "O7–Al5 1.861 → 1.786"], "columns": "atom | place at x = 0, in Å from the defect's middle | move to x = 1, in Å | moments at x = 0 and 1, in μB | Bader charges likewise", "nearest_atoms": ["C1 | 0.54 -0.04 -0.45 | -0.02 0.04 0.01 | 0.00 0.00 | 2.15 2.13", "O1 | -0.54 0.04 0.45 | -0.03 0.07 -0.03 | 0.09 0.00 | -0.53 -0.55", "O2 | 1.61 -0.16 0.38 | -0.02 0.01 0.01 | 0.01 0.00 | -1.44 -1.45", "O3 | 0.56 1.02 -1.34 | 0.01 0.03 0.00 | 0.00 0.00 | -1.43 -1.43", "O4 | 0.54 -1.18 -1.26 | -0.01 0.03 0.00 | 0.00 0.00 | -1.39 -1.39", "O5 | -1.06 1.33 0.57 | 0.03 0.10 0.01 | 0.03 0.00 | -0.87 -0.93", "O6 | -1.33 -1.87 0.63 | -0.01 -0.06 0.01 | 0.70 0.00 | -1.06 -1.68", "Al1 | 2.31 -1.65 -0.67 | -0.02 0.01 0.01 | 0.00 0.00 | 2.59 2.59", "Al2 | -2.61 -1.52 -0.78 | 0.10 -0.01 0.07 | 0.01 0.00 | 2.59 2.59", "Al3 | -2.67 -1.63 1.99 | 0.05 -0.05 -0.07 | 0.01 0.00 | 2.59 2.59", "Al4 | -0.20 -3.04 1.53 | -0.06 0.04 -0.07 | 0.01 0.00 | 2.59 2.59", "O7 | -3.37 -2.88 0.64 | -0.10 -0.04 0.00 | 0.08 0.00 | -1.66 -1.72", "O8 | -4.29 -1.48 -1.54 | 0.03 0.00 0.01 | 0.00 0.00 | -1.72 -1.72", "O9 | 0.49 -4.25 2.81 | 0.00 0.01 -0.01 | 0.00 0.00 | -1.73 -1.73", "Al5 | -5.02 -2.98 1.48 | -0.02 0.00 0.00 | 0.01 0.00 | 2.59 2.59"]}, "curves_in_HSE06": {"columns": "x | Q in u½Å | the cell's energy in eV above its own minimum, of C_Al–O_i(+2) | of C_Al–O_i(+1). Brackets mark a point that the curve leaves out, as one charge's electrons are changing their state there or before it, and a dash one that wasn't obtained.", "points": ["-1.63 | -2.33 | 2.598 | 7.064", "-1.20 | -1.71 | 1.398 | 5.002", "-0.78 | -1.11 | 0.598 | 3.351", "-0.38 | -0.54 | 0.139 | 2.040", "0.00 | 0.00 | 0.000 | 1.099", "0.25 | 0.36 | 0.062 | 0.626", "0.50 | 0.71 | 0.248 | 0.282", "0.75 | 1.07 | 0.556 | 0.072", "1.00 | 1.43 | 0.976 | 0.000", "1.35 | 1.93 | (1.663) | 0.147", "1.71 | 2.44 | (2.356) | 0.609", "2.06 | 2.94 | – | 1.411", "2.43 | 3.46 | – | 2.614"]}, "host_crystal": {"primitive_cell_Å": ["-4.7596 0.0000 0.0000", "2.3798 -4.1219 0.0000", "-2.3798 1.3740 4.3321"], "supercell_matrix": [[-2, -3, -1], [0, 2, -1], [3, 0, -1]], "nearest_image_Å": 12.7, "means_over_directions_in_r²SCAN": {"optical_permittivity": 3.1, "static_permittivity": 10.1, "mean_longitudinal_optical_phonon_meV": 108}, "masses_of_one_band_and_valley_in_HSE06": {"electron": {"density_of_states": 0.38, "harmonic_mean": 0.38}, "hole": {"density_of_states": 2.1, "harmonic_mean": 0.9}}}, "run_times": ["HSE06 relaxation and search for lower electronic states in our DFT code, 3 runs (191 atoms): 19 to 30 s each on one H100.", "HSE06 in our DFT code: both charges' relaxations, the points of both curves, and the searches for lower electronic states (191 atoms): 148 s on one H100.", "HSE06 relaxation of the perfect supercell, and band edges in the primitive cell, in our DFT code (190 atoms): 22 s on one H200.", "HSE06 electron–phonon couplings with the band edges in our DFT code (191 atoms): 105 s on one H100.", "DD-r²SCAN in our DFT code: both charges' relaxations, the points of both curves, and the searches for lower electronic states (191 atoms): 174 s on one H100.", "DD-r²SCAN relaxation of the perfect supercell, and band edges in the primitive cell, in our DFT code (190 atoms): 14 s on one H200.", "HISS in our DFT code: both charges' relaxations, the points of both curves, and the searches for lower electronic states (191 atoms): 282 s on one H100.", "HISS relaxation of the perfect supercell, and band edges in the primitive cell, in our DFT code (190 atoms): 28 s on one H200.", "r²SCAN in our DFT code: both charges' relaxations, the points of both curves, and the searches for lower electronic states (191 atoms): 573 s on 32 vCPUs (Intel Xeon 6975P-C).", "r²SCAN relaxation of the perfect supercell, and band edges in the primitive cell, in our DFT code (190 atoms): 12 s on 32 vCPUs (AMD EPYC)."]}